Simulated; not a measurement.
{"formula": "InP", "space_group": "F-43m", "property": "point defect", "of": {"defect": "Ta on In's site"}, "method": {"name": "DD-RSH-CAM supercell at one k-point, with the atoms relaxed from where r²SCAN+rVV10 left them after a search in PBEsol, and corrected for its size, with r²SCAN+rVV10's changes of energy in a larger supercell of 128 atoms", "program": "VASP 6.6.1, with our DFT code for the band gap and the permittivities, and pydefect 0.10.1 for the correction", "known_error": "Only four levels of V to Ni in semiconductors were checked, which were 0.5 eV from measured ones on average and up to 1.2; those tests had no larger supercell, no relaxation in the hybrid and no 4d or 5d guest. This method failed a later check on impurities of many sorts, though it would have passed without the cases in Ge. It missed 6 of 24 measured levels, and we allowed at most a fifth. With each missed one put at a band edge, it was off by 19% of the gap on average, and a guess of mid-gap by 28%. That leaves out 82 more, which it hadn't settled or hadn't been run for. Of the 17 in hosts other than Ge it missed 3, and was off by 14%, against that guess's 25%."}, "notes": ["Charges from +2 to −4 were calculated, in a supercell of 54 atoms whose images lie 12.5 Å apart. There, at one mean-value k-point, away from Γ, VASP relaxed 29 defect structures with PBEsol, and then, with r²SCAN+rVV10, the best at each charge that the defect held. A relaxation stops, often at its first step in the second functional, once it is predicted to gain under 4 meV more in the first or 8 meV in the second, and that gain is counted. One that runs out of steps may have up to 50 meV left. The size correction (after Kumagai and Oba) uses a static permittivity of 12.5.", "Where Ta has a partly filled d or f shell, its levels are less sure, since its starting structures and spins come from semilocal functionals, and a hybrid too can misplace such a shell.", "Each charge's spin was chosen at a k-point that splits degenerate levels, and in PBEsol unless another came close there, so a higher one may be the true one. Only the nearest neighbours are listed, so longer bonds may be left out.", "Spin–orbit coupling is left out, though it is strong in the 5d shell of Ta, so any level or spin that involves that shell is less sure."], "caution": "The crystal's structure or ground state is in some doubt; see the notes after the results.", "structure": {"cell": {"a": 5.886}, "sites": [["In", "4a", 0, 0, 0], ["P", "4c", 0.25, 0.25, 0.25]], "relaxed_in": "r²SCAN+rVV10", "starting_structure": "a measured one from the Crystallography Open Database"}, "values": {"host_band_gap_eV": 1.46, "stable_charges": [2, 1, 0], "transition_levels": [{"charges": "+2/+1", "above_valence_band_eV": 0.58, "below_conduction_band_eV": 0.87}, {"charges": "+1/0", "above_valence_band_eV": 0.96, "below_conduction_band_eV": 0.5}], "capture_of_a_carrier": {"charge_before": 2, "captures": "electron", "zero_phonon_line_eV": 0.87, "relaxation_energy_eV": 0.14, "mean_phonon_energy_meV": 37, "huang_rhys_factor": 3.8, "classical_barrier_to_nonradiative_capture_eV": 0.95, "emission_peak_if_radiative_eV": 0.73, "emission_width_at_300_K_eV": 0.22}}, "ground_state": {"method": "r²SCAN+rVV10", "program": "our DFT code", "energy_above_hull_meV_per_atom": 0, "magnetic_order": "none"}, "notes_on_the_results": {"notes": ["VASP then relaxed the perfect cell and seven of the defect's structures in DD-RSH-CAM, on the same lattice but without dispersion forces. The perfect cell's atoms hardly moved. The valence-band top is the perfect cell's highest level, moved by r²SCAN's step from its k-point to the true top, and the gap of 1.5 eV is DD-RSH-CAM's by our DFT code. DD-RSH-CAM's share of exact exchange falls from 100% at short range to 10% at long range, which is the inverse of the crystal's electronic permittivity, and is half way between at 0.4 Å.", "With r²SCAN+rVV10, VASP also relaxed the states that are stable or nearly so in a larger supercell, of 128 atoms whose images lie 16.6 Å apart, and corrected them likewise. That changed their energies by −0.03 eV at +2, 0.00 eV at +1 and +0.02 eV at 0. DD-RSH-CAM wasn't run in that cell, and its energies at those charges are given the same changes.", "As the Fermi level rises through the gap, the defect's charge goes from +2 to +1, then 0. (+2/+1) lies 0.58 eV above the valence-band top and 0.87 eV below the conduction-band bottom. (+1/0) lies 0.96 eV above the valence-band top and 0.50 eV below the conduction-band bottom. No negative state was found to be stable in the gap.", "Counting from the valence-band top, the study from r²SCAN+rVV10's energies, in HSE06's gap of 1.4 eV, has (+2/+1) at 0.57 eV; (+1/0) at 0.91 eV. That puts (+2/+1) 0.85 eV and (+1/0) 0.50 eV below HSE06's conduction-band bottom.", "At a charge of +2, it has 4 P at 2.39 Å, where In had 4 P at 2.55 Å. At a charge of +1, with one unpaired electron and 74% of the atoms' spin on one Ta, it has 4 P at 2.42 Å, where In had 4 P at 2.55 Å. At a charge of 0, with two unpaired electrons and 74% of the atoms' spin on one Ta, it has 4 P at 2.44 Å, where In had 4 P at 2.55 Å.", "The defect's own relaxation in DD-RSH-CAM gained 0.01 eV at +2, 0.01 eV at +1, 0.00 eV at 0, 0.01 eV at −1, 0.01 eV at −2, 0.01 eV at −3 and 0.06 eV at −4.", "At a charge of +2 the defect can capture an electron from the conduction-band bottom, which frees 0.87 eV. The atoms then move, by 1.4 amu^½ Å in mass-weighted distance, and give 0.14 eV to phonons, so the emission peaks at 0.73 eV. Of that relaxation, 0.03 eV is the correction for the cell's size, mostly for the ions' polarisation beyond it. The motion and its forces are only those within the cell. By the forces that set off that motion, the phonons' mean energy is 37 meV, and so the Huang–Rhys factor is 3.8. That makes the band 0.17 eV wide at half its height in the cold, and 0.22 eV at 300 K. The two states' parabolas cross 0.95 eV up, which is the classical barrier to capture without light. Any error in DD-RSH-CAM's gap passes into these energies. Stiff modes rule the phonons' mean energy, so the Huang–Rhys factor is a lower bound. This isn't the light of a transition within Ta's own d or f shells, which wasn't calculated. This hybrid's light wasn't checked against measurement.", "The functionals r²SCAN+rVV10, HSE06 and DD-RSH-CAM agree that this defect can turn positive (a donor level), and that it is stable at a charge of +2, +1 and 0. A level counts here however deep it is, and needn't dope the crystal. Of the levels that can be compared, (+1/0) differs most: r²SCAN+rVV10, HSE06 and DD-RSH-CAM put it 64%, 68% and 66% of the way up their gaps, and differ by 4% of the gap. These results aren't independent: each hybrid starts from r²SCAN+rVV10's structures and spins and tries no other charge, and r²SCAN+rVV10 takes HSE06's band edges.", "Across a series of dopants on In's site in this crystal, r²SCAN+rVV10, HSE06 and DD-RSH-CAM mostly agree on the trend of the levels that all three give as values. Among 12 dopants, 31 pairs of those levels have the same charges and lie at least 5% of the gap apart in some functional, and all three put 28 of these pairs in the same order. That leaves out any level that one of them doesn't settle, on which they may agree less. On whether a dopant can turn positive, negative, both or neither anywhere in the gap, they agree for 19 of the 21 whose stable charges all three give.", "The remaining notes are on the crystal's structure and ground state.", "At its size, the gap in r²SCAN+rVV10 is typically 20 to 40% too narrow, by our tests, and can be under half the real one."]}, "run_times": {"this_property": ["Our DFT code, r²SCAN DFPT permittivity and Born charges with their ground state (2 atoms, 432 k-points, 2,000-point k-mesh for the density and further k-points of its own for the field's response): 9 s on 4 vCPUs (Intel Xeon).", "Our DFT code, RPA@r²SCAN dielectric matrix at one q-point with its ground state (2 atoms, 2×2×2 k-mesh, 458 empty bands, 150 eV screening cutoff): 2 s on 4 vCPUs (AMD EPYC).", "Our DFT code, DD-RSH-CAM single point (2 atoms, 7×7×7 k-mesh): 8 s on 16 vCPUs (AMD EPYC).", "Our DFT code, DD-RSH-CAM's screened stand-in single point with band energies (2 atoms, 7×7×7 k-mesh, bands at 2 k-points): 17 s on 16 vCPUs (AMD EPYC).", "Our DFT code, r²SCAN single point, 2 runs (2 atoms): 2 s (6×6×6 k-mesh) and 3 s (9×9×9 k-mesh) on 4 vCPUs (Intel Xeon).", "Our DFT code, r²SCAN single point with band energies, 3 runs (2 atoms): from 4 s (7×7×7 k-mesh, bands at 4 k-points) to 7 s (6×6×6 k-mesh, bands at 45 k-points) on 4 vCPUs, summing to 17 s.", "Our DFT code, HSE06 single point with band energies (2 atoms, 7×7×7 k-mesh, bands at 2 k-points): 11 s on 16 vCPUs (AMD EPYC).", "Our DFT code, r²SCAN DFPT Γ-point phonons, permittivity and Born charges with their ground state (2 atoms, 432 k-points, 2,000-point k-mesh for the density and further k-points of its own for the field's response): 14 s on 4 vCPUs (AMD EPYC).", "pydefect, finite-size charge corrections, 40 runs: 2 to 4 s each on 4 vCPUs (AMD EPYC), summing to 1.7 min.", "Its runs, timed or not, include those on the perfect crystal, and the semilocal search for the defect's structures."]}}